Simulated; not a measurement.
{"formula": "Cs4Sr3Br10", "space_group": "I4/mmm", "property": "orbital make-up of the electronic states", "method": {"name": "r²SCAN+rVV10, with Löwdin's projections of the states", "program": "our DFT code", "known_error": "In our tests on 61 crystals, our DFT code and VASP agreed within 0.05 eV on a centre and 1 point on a share nine times in ten, but another choice of orbitals often changes a share by 10 to 60% of itself, and typically moves a centre by 0.1 eV, or by 0.3 for an early metal's d and 0.7 for a metal's p."}, "notes": ["Our DFT code projects the states on free atoms' orbitals, made orthogonal by Löwdin's method, and our own script averages over energy, so counts and shares are approximate.", "A shell's centre is the mean energy of the middle 80% of its filled states, over all its element's atoms, and its marks are the means around their 10% and 90% points. Its count includes its share of the bonds, so a formally empty shell has one too.", "Energies are from the valence-band top, and states are counted down to −17 eV. A shell may have gaps between its marks, so its centre is a mean and needn't be a level. Weight in a distant band can pull a mark far out, and the centre too.", "The shares of the highest filled and the lowest empty state are means over any states that are degenerate with them. Those within 0.3 eV can differ, since a flatter band nearby can outweigh that state.", "The empty d shell of Sr is projected on for the shares, and not for the counts.", "The empty d shell of Cs isn't projected on, so the other atoms' shares take in part of that weight.", "The d shell of Sr is wide enough to take in part of the neighbours' states, so its weight in the filled states can be too high.", "These states are calculated without spin–orbit coupling, which would split Br 4p and Cs 5p.", "The remaining notes are on the crystal's structure and ground state.", "The gap of a halide in r²SCAN+rVV10 is typically 25 to 35% too narrow, by our tests."], "caution": "Some of these results are doubtful; see the notes after them.", "structure": {"cell": {"a": 5.893, "c": 41.356}, "sites": [["Cs", "4e", 0, 0, 0.3002], ["Cs", "4e", 0, 0, 0.4309], ["Sr", "2a", 0, 0, 0], ["Sr", "4e", 0, 0, 0.1439], ["Br", "4c", 0, 0.5, 0], ["Br", "4e", 0, 0, 0.0715], ["Br", "4e", 0, 0, 0.2153], ["Br", "8g", 0, 0.5, 0.1392]], "relaxed_in": "r²SCAN+rVV10", "starting_structure": "a calculated one from the Alexandria database"}, "values": {"filled_shells": {"Cs 5p": {"electrons_per_atom": 6.0, "centre_eV": -6.7, "lower_mark_eV": -6.8, "upper_mark_eV": -6.6}, "Br 4p": {"electrons_per_atom": 5.8, "centre_eV": -0.86, "lower_mark_eV": -1.6, "upper_mark_eV": -0.2}}, "shares_within_0.3_eV_of_the_valence_band_top_percent": {"Br 4p": 98, "Sr 4d": 1, "the rest": 1}, "shares_within_0.3_eV_of_the_conduction_band_bottom_percent": {"Br 4p": 2, "the rest": 98}, "shares_of_the_highest_filled_state_percent": {"Br 4p": 99}, "shares_of_the_lowest_empty_state_percent": {"the rest": 100}}, "ground_state": {"method": "r²SCAN+rVV10", "program": "our DFT code", "energy_above_hull_meV_per_atom": 42, "magnetic_order": "none"}, "notes_on_the_results": {"notes": ["The highest energy at which Cs 5p holds most of the states is −6.55 eV, and the next band begins 4.15 eV above that.", "The rest of the states lies in shells that aren't named, such as most elements' outer s, or in no orbital, as between the atoms. At the conduction-band bottom it is so large that the named shells are a poor description. Most metals' empty p shells aren't projected on, so their neighbours' counts and shares take in part of that weight."]}, "run_times": {"this_property": ["Our DFT code, r²SCAN+rVV10 single point with density of states, 2 runs (17 atoms, 5×5×5 k-mesh, 10×10×10 k-mesh for the density of states): 78 s to 2.0 min each on 16 vCPUs (Intel Xeon).", "Of these, the runs added for the analysis of the shells (methods run: r²SCAN+rVV10) used 21 vCPU-minutes.", "Of these, the runs added for the analysis of the band edges (methods run: r²SCAN+rVV10) used 32 vCPU-minutes.", "A calculation may also rest on runs that weren't added for it."]}}